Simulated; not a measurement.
{"formula": "Zn3In2S6", "space_group": "P3m1", "property": "piezoelectric response", "method": {"name": "r²SCAN+rVV10, from the Berry phases and stresses of strained cells, the Born charges and the vibrations at Γ, at 0 K, with the response to a field in r²SCAN", "program": "dft", "known_error": "In our tests of r²SCAN on three crystals like wurtzite, d₃₃ was 2 to 20% from the measured one, and a soft crystal's coefficients, or those whose electrons' and atoms' parts largely cancel, can be much further off."}, "notes": ["The coefficients are the independent ones of one domain, in Voigt's notation, with x along a and y in the plane of a and b. e is for a held strain, and d for a free crystal."], "caution": "The crystal's structure or ground state is in some doubt; see the notes after the results.", "structure": {"cell": {"a": 3.859, "c": 18.157}, "sites": [["Zn", "1a", 0, 0, 0], ["Zn", "1a", 0, 0, 0.4221], ["Zn", "1b", "1/3", "2/3", 0.5892], ["In", "1b", "1/3", "2/3", 0.1845], ["In", "1c", "2/3", "1/3", 0.7957], ["S", "1a", 0, 0, 0.2401], ["S", "1a", 0, 0, 0.556], ["S", "1a", 0, 0, 0.8764], ["S", "1b", "1/3", "2/3", 0.0461], ["S", "1b", "1/3", "2/3", 0.3847], ["S", "1b", "1/3", "2/3", 0.7232]], "relaxed_in": "r²SCAN+rVV10", "starting_structure": "a calculated one from the Materials Project"}, "values": {"largest_longitudinal_e_C_per_m2": 0.79, "largest_longitudinal_d_pC_per_N": 8.2, "largest_shear_d_pC_per_N": 7.0, "size_of_hydrostatic_d_pC_per_N": 6.4, "largest_longitudinal_g_mV_m_per_N": 64.6, "largest_thickness_coupling_k2_percent": 4.6, "largest_shear_thickness_coupling_k2_percent": 1.5, "largest_clamped_film_e31f_C_per_m2": 0.11, "largest_harvesting_figure_GPa": 0.1, "e_C_per_m2": {"e15": -0.12, "e22": -0.04, "e31": -0.22, "e33": -0.79}, "d_pC_per_N": {"d15": -6.4, "d22": -0.4, "d31": 0.9, "d33": -8.2}, "elastic_constants_GPa": {"C11": 113, "C12": 51.5, "C13": 44.4, "C33": 106, "C44": 18.6, "C14": -1.7}}, "ground_state": {"method": "r²SCAN+rVV10", "program": "dft", "energy_above_hull_meV_per_atom": 78, "magnetic_order": "none"}, "notes_on_the_results": {"notes": ["The longitudinal e is largest in size along c, at −0.79 C/m². Of that, −0.09 comes from the electrons with the atoms held, and −0.70 from the atoms' shifts.", "A plate's most nearly longitudinal thickness vibration has a coupling k² of up to 4.6%, with the plate's normal along c. Along it, the static permittivity with the cell held is 13.6, and the stiffness against stretching is 106 GPa. A shear thickness vibration's k² is up to 1.5%, with the normal along (x, y, z) = (0.00, −0.82, 0.57). Its motion is along (x, y, z) = (0.00, 0.50, 0.87), with an e of 0.23 C/m² in size and a stiffness at zero field of 30.9 GPa. The static permittivity along that normal is 12.5.", "In a film that its substrate holds in the plane, the transverse coefficient e₃₁,f, which is the charge on its faces for a stretch in the plane, is up to 0.11 C/m² in size, with the film's normal along (x, y, z) = (0.00, 0.08, 1.00). With that normal, e₃₁,f is +0.11 C/m² for any stretch in the plane. Of the +0.11, +0.04 comes from the electrons with the atoms held, and +0.07 from the atoms' shifts, to which the vibration at 322 cm⁻¹ (83% S, by kinetic energy) gives +0.18. The harvesting figure e₃₁,f²/ε is up to 0.1 GPa, with the normal along (x, y, z) = (0.00, 0.08, 1.00), where the film's relative permittivity is 14.2.", "In size, the largest longitudinal d is 8.2 pC/N, along c. The largest voltage coefficient g of a plate with electrodes on its faces, which is d over the free crystal's permittivity, both along its normal, is 64.6 mV m/N, along c. The largest shear coefficient of any cut is 7.0 pC/N in size, with the field along (x, y, z) = (0.00, −0.85, 0.53), and the shear in a plane that contains the field. The hydrostatic coefficient, which is the polarisation that an equal pressure on all sides gives, is 6.4 pC/N in size. For a field along the polar axis, in whichever sense gives the larger result, the least of the three principal strain coefficients is −0.9 pC/N.", "The remaining notes are on the crystal's structure and ground state.", "In r²SCAN+rVV10, a gap as narrow as this crystal's is often half the real one, or less."]}, "run_times": {"this_property": ["r²SCAN+rVV10 finite-difference Γ-point phonons with their ground state (11 atoms, 200 k-points): 1.9 min on 16 vCPUs (AMD EPYC).", "r²SCAN DFPT permittivity and Born charges with their ground state (11 atoms, 200 k-points, further k-points of its own for the field's response): 32 s on 16 vCPUs (AMD EPYC).", "r²SCAN+rVV10 single point with Berry-phase polarisation, 5 runs (11 atoms, 432 k-points): 41 to 84 s each on 16 vCPUs (AMD EPYC), summing to 5.4 min.", "Together these used 2.1 vCPU-hours."]}}